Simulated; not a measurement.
{"formula": "Cs2Y2ZrS6", "space_group": "C2/m", "property": "orbital make-up of the electronic states", "method": {"name": "r²SCAN+rVV10, with Löwdin's projections of the states", "program": "our DFT code", "known_error": "In our tests on 61 crystals, our DFT code and VASP agreed within 0.05 eV on a centre and 1 point on a share nine times in ten, but another choice of orbitals often changes a share by 10 to 60% of itself, and typically moves a centre by 0.1 eV, or by 0.3 for an early metal's d and 0.7 for a metal's p."}, "notes": ["Our DFT code projects the states on free atoms' orbitals, made orthogonal by Löwdin's method, and our own script averages over energy, so counts and shares are approximate.", "A shell's centre is the mean energy of the middle 80% of its filled states, over all its element's atoms, and its marks are the means around their 10% and 90% points. Its count includes its share of the bonds, so a formally empty shell has one too.", "Energies are from the valence-band top, and states are counted down to −17 eV. A shell may have gaps between its marks, so its centre is a mean and needn't be a level. Weight in a distant band can pull a mark far out, and the centre too.", "The shares of the highest filled and the lowest empty state are means over any states that are degenerate with them. Those within 0.3 eV can differ, since a flatter band nearby can outweigh that state.", "The rest of the states lies in shells that aren't named, such as most elements' outer s, or in no orbital, as between the atoms. Most metals' empty p shells aren't projected on, so their neighbours' counts and shares take in part of that weight.", "The empty d shell of Cs isn't projected on, so the other atoms' shares take in part of that weight.", "The d shell of Y is wide enough to take in part of the neighbours' states, so its weight in the filled states can be too high.", "These states are calculated without spin–orbit coupling, which would split Cs 5p.", "The remaining notes are on the crystal's structure and ground state.", "The gap in r²SCAN+rVV10 is typically 20 to 30% too narrow, by our tests."], "values": {"filled_shells": {"Cs 5p": {"electrons_per_atom": 6.0, "centre_eV": -7.84, "lower_mark_eV": -8.4, "upper_mark_eV": -7.4}, "Y 4d": {"electrons_per_atom": 1.8, "centre_eV": null, "lower_mark_eV": null, "upper_mark_eV": -1.0}, "Zr 4d": {"electrons_per_atom": 2.5, "centre_eV": null, "lower_mark_eV": null, "upper_mark_eV": -1.6}, "S 3p": {"electrons_per_atom": 4.9, "centre_eV": -1.61, "lower_mark_eV": -2.8, "upper_mark_eV": -0.5}}, "shares_within_0.3_eV_of_the_valence_band_top_percent": {"S 3p": 95, "Y 4d": 1, "Zr 4d": 1, "the rest": 3}, "shares_within_0.3_eV_of_the_conduction_band_bottom_percent": {"Zr 4d": 45, "Y 4d": 28, "S 3p": 14, "the rest": 14}, "shares_of_the_highest_filled_state_percent": {"S 3p": 98, "the rest": 2}, "shares_of_the_lowest_empty_state_percent": {"Zr 4d": 39, "Y 4d": 31, "S 3p": 12, "the rest": 17}}, "structure": {"cell": {"a": 6.801, "b": 11.728, "c": 8.485, "beta": 105.97}, "sites": [["Cs", "4g", 0, 0.1694, 0], ["Y", "4h", 0, 0.3333, 0.5], ["Zr", "2c", 0, 0, 0.5], ["S", "4i", 0.2556, 0, 0.3226], ["S", "8j", 0.2203, 0.1583, 0.6784]], "relaxed_in": "r²SCAN+rVV10", "starting_structure": "a calculated one from the Alexandria database"}, "ground_state": {"method": "r²SCAN+rVV10", "program": "our DFT code", "energy_above_hull_meV_per_atom": 0, "magnetic_order": "none"}, "notes_on_the_results": {"notes": ["Part of Y 4d lies far down, among the s bands, which pull its lower mark down to −11.4 eV, and can pull its centre too, which comes out at −3.02 eV, so neither is given as a value.", "Part of Zr 4d lies far down, among the s bands, which pull its lower mark down to −9.2 eV, and can pull its centre too, which comes out at −2.76 eV, so neither is given as a value.", "The highest energy at which Cs 5p holds most of the states is −7.41 eV, and the next band begins 3.95 eV above that."]}, "run_times": {"this_property": ["Our DFT code, r²SCAN+rVV10 single point with density of states (11 atoms, 75 k-points, 700-point k-mesh for the density of states): 25 s on 16 vCPUs (Intel Xeon)."]}}